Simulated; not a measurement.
{"formula": "La3TaO7", "space_group": "Cmmm", "property": "orbital make-up of the electronic states", "method": {"name": "r²SCAN, with Löwdin's projections of the states", "program": "our DFT code", "known_error": "In our tests on 61 crystals, our DFT code and VASP agreed within 0.05 eV on a centre and 1 point on a share nine times in ten, but another choice of orbitals often changes a share by 10 to 60% of itself, and typically moves a centre by 0.1 eV, or by 0.3 for an early metal's d and 0.7 for a metal's p."}, "notes": ["Our DFT code projects the states on free atoms' orbitals, made orthogonal by Löwdin's method, and our own script averages over energy, so counts and shares are approximate.", "A shell's centre is the mean energy of the middle 80% of its filled states, over all its element's atoms, and its marks are the means around their 10% and 90% points. Its count includes its share of the bonds, so a formally empty shell has one too.", "What a shell has below the lowest energy that is counted, as in the 2s bands of N, O and F, is left out, so its count can be short.", "Energies are from the valence-band top, and states are counted down to −12 eV. A shell may have gaps between its marks, so its centre is a mean and needn't be a level. Weight in a distant band can pull a mark far out, and the centre too.", "The shares of the highest filled and the lowest empty state are means over any states that are degenerate with them. Those within 0.3 eV can differ, since a flatter band nearby can outweigh that state.", "The rest of the states lies in shells that aren't named, such as most elements' outer s, or in no orbital, as between the atoms. Most metals' empty p shells aren't projected on, so their neighbours' counts and shares take in part of that weight.", "The d shell of La is wide enough to take in part of the neighbours' states, so its weight in the filled states can be too high.", "The f shell of La is empty in the free atom, so its count is mixed in from other states, and its weight in the filled states depends much on the projection.", "r²SCAN puts the empty f levels of La too low, so their share of the lowest empty states can be too high.", "These states are calculated without spin–orbit coupling, which would split Ta 5d.", "The remaining notes are on the crystal's structure and ground state.", "In a wide-gap oxide of Ti, V, Nb, Ta, Mo or W, the gap in r²SCAN is typically 0 to 15% below the measured edge of absorption, by our tests.", "With spin–orbit coupling a gap in r²SCAN is usually too narrow, so it needn't be nearer the real one than the gap without."], "structure": {"cell": {"a": 7.689, "b": 11.12, "c": 3.957}, "sites": [["La", "2a", 0, 0, 0], ["La", "4f", 0.25, 0.25, 0.5], ["Ta", "2b", 0.5, 0, 0], ["O", "2c", 0.5, 0, 0.5], ["O", "4j", 0, 0.1301, 0.5], ["O", "8p", 0.1905, 0.377, 0]], "relaxed_in": "r²SCAN", "starting_structure": "a calculated one from the Alexandria database"}, "values": {"filled_shells": {"La 5d": {"electrons_per_atom": 1.1, "centre_eV": -2.08, "lower_mark_eV": -3.4, "upper_mark_eV": -0.8}, "La 4f": {"electrons_per_atom": 0.2, "centre_eV": -1.0, "lower_mark_eV": -2.5, "upper_mark_eV": -0.3}, "Ta 5d": {"electrons_per_atom": 2.3, "centre_eV": -3.28, "lower_mark_eV": -4.3, "upper_mark_eV": -2.2}, "O 2p": {"electrons_per_atom": 4.8, "centre_eV": -1.63, "lower_mark_eV": -3.4, "upper_mark_eV": -0.4}}, "shares_within_0.3_eV_of_the_valence_band_top_percent": {"O 2p": 92, "La 4f": 3, "La 5d": 1, "the rest": 4}, "shares_within_0.3_eV_of_the_conduction_band_bottom_percent": {"Ta 5d": 73, "O 2p": 12, "La 5d": 8, "La 4f": 5, "the rest": 1}, "shares_of_the_highest_filled_state_percent": {"O 2p": 89, "La 4f": 6, "the rest": 5}, "shares_of_the_lowest_empty_state_percent": {"Ta 5d": 80, "O 2p": 9, "La 5d": 7, "La 4f": 3}}, "ground_state": {"method": "r²SCAN", "program": "our DFT code", "energy_above_hull_meV_per_atom": 25, "magnetic_order": "none"}, "notes_on_the_results": {"notes": ["The remaining notes are on the crystal's structure and ground state.", "The crystal lies 25 meV per atom above another structure of this formula, one from the Materials Project in space group Cmcm."]}, "run_times": {"this_property": ["Our DFT code, r²SCAN single point with density of states (11 atoms, 112 k-points, 1,134-point k-mesh for the density of states): 15 s on 16 vCPUs (AMD EPYC)."]}}